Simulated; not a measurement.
{"formula": "Bi4Ti3O12", "space_group": "Cc", "property": "electric field gradients and quadrupole couplings", "method": {"name": "r²SCAN", "program": "dft", "known_error": "In our tests on 74 crystals, 83 quadrupole couplings of various elements lay typically 10% from the measured ones, and within 25% four times in five, though small ones can be far off."}, "notes": ["The gradients are for atoms at rest. Vzz is the tensor's principal value of largest size. A coupling is the size of eQVzz/h, for the isotope's tabulated quadrupole moment Q (Stone, IAEA, INDC(NDS)-0833, 2021, and for Bi arXiv:2503.19488). A site's number counts its element's sites in the structure's order. The gradients are calculated with harder PAW data than usual, which can change the gradients at elements other than Bi by about a tenth.", "Spin–orbit coupling is left out, which can move the gradients at and beside Bi. In our tests it moved some heavy elements' by next to nothing, and Bi's in Bi₂Se₃ by over half.", "The remaining notes are on the crystal's structure and ground state.", "With spin–orbit coupling a gap in r²SCAN is usually too narrow, so it needn't be nearer the real one than the gap without."], "caution": "Some of these results are doubtful; see the notes after them.", "values": {"sites": {"Bi1": {"Vzz_1e21_V_per_m2": -40.3, "asymmetry": 0.3, "Vzz_axis": "at 26° to its shortest bond (to O)", "isotope": "209Bi", "quadrupole_coupling_size_MHz": 411, "highest_NQR_line_MHz": 68.0}, "Bi2": {"Vzz_1e21_V_per_m2": -39.3, "asymmetry": 0.32, "Vzz_axis": "at 37° to its shortest bond (to O)", "isotope": "209Bi", "quadrupole_coupling_size_MHz": 401, "highest_NQR_line_MHz": 66.3}, "Bi3": {"Vzz_1e21_V_per_m2": -26.2, "asymmetry": 0.25, "Vzz_axis": "at 31° to its shortest bond (to O)", "isotope": "209Bi", "quadrupole_coupling_size_MHz": 267, "highest_NQR_line_MHz": 44.3}, "Bi4": {"Vzz_1e21_V_per_m2": -21.1, "asymmetry": 0.46, "Vzz_axis": "at 24° to its shortest bond (to O)", "isotope": "209Bi", "quadrupole_coupling_size_MHz": 215, "highest_NQR_line_MHz": 35.3}, "Ti1": {"Vzz_1e21_V_per_m2": 1.89, "asymmetry": 0.29, "isotope": "49Ti", "quadrupole_coupling_size_MHz": 11.3, "highest_NQR_line_MHz": 2.4}, "Ti2": {"Vzz_1e21_V_per_m2": -2.25, "asymmetry": 0.65, "isotope": "49Ti", "quadrupole_coupling_size_MHz": 13.5, "highest_NQR_line_MHz": 2.76}, "Ti3": {"Vzz_1e21_V_per_m2": 2.44, "asymmetry": 0.45, "isotope": "49Ti", "quadrupole_coupling_size_MHz": 14.5, "highest_NQR_line_MHz": 3.05}, "O1": {"Vzz_1e21_V_per_m2": 2.74, "asymmetry": 0.96, "isotope": "17O", "quadrupole_coupling_size_MHz": 1.7, "highest_NQR_line_MHz": 0.452}, "O2": {"Vzz_1e21_V_per_m2": -3.03, "asymmetry": 0.67, "isotope": "17O", "quadrupole_coupling_size_MHz": 1.88, "highest_NQR_line_MHz": 0.525}, "O3": {"Vzz_1e21_V_per_m2": -2.39, "asymmetry": 0.49, "isotope": "17O", "quadrupole_coupling_size_MHz": 1.48, "highest_NQR_line_MHz": 0.427}, "O4": {"Vzz_1e21_V_per_m2": -3.2, "asymmetry": 0.17, "isotope": "17O", "quadrupole_coupling_size_MHz": 1.98, "highest_NQR_line_MHz": 0.591}, "O5": {"Vzz_1e21_V_per_m2": -2.2, "asymmetry": 0.22, "isotope": "17O", "quadrupole_coupling_size_MHz": 1.36, "highest_NQR_line_MHz": 0.405}, "O6": {"Vzz_1e21_V_per_m2": 3.17, "asymmetry": 0.28, "isotope": "17O", "quadrupole_coupling_size_MHz": 1.96, "highest_NQR_line_MHz": 0.58}, "O7": {"Vzz_1e21_V_per_m2": -1.86, "asymmetry": 0.92, "isotope": "17O", "quadrupole_coupling_size_MHz": 1.15, "highest_NQR_line_MHz": 0.309}, "O8": {"Vzz_1e21_V_per_m2": -0.91, "asymmetry": 0.88, "isotope": "17O", "quadrupole_coupling_size_MHz": 0.561, "highest_NQR_line_MHz": 0.151}, "O9": {"Vzz_1e21_V_per_m2": 2.52, "asymmetry": 0.59, "isotope": "17O", "quadrupole_coupling_size_MHz": 1.56, "highest_NQR_line_MHz": 0.441}, "O10": {"Vzz_1e21_V_per_m2": -1.66, "asymmetry": 0.27, "isotope": "17O", "quadrupole_coupling_size_MHz": 1.03, "highest_NQR_line_MHz": 0.304}, "O11": {"Vzz_1e21_V_per_m2": -2.91, "asymmetry": 0.14, "isotope": "17O", "quadrupole_coupling_size_MHz": 1.8, "highest_NQR_line_MHz": 0.538}, "O12": {"Vzz_1e21_V_per_m2": -2.58, "asymmetry": 0.77, "isotope": "17O", "quadrupole_coupling_size_MHz": 1.59, "highest_NQR_line_MHz": 0.438}}}, "structure": {"cell": {"a": 33.182, "b": 5.397, "c": 5.457, "beta": 90.08}, "sites": [["Bi", "4a", 0, 0.2411, 0], ["Bi", "4a", 0.0768, 0.2506, 0.4926], ["Bi", "4a", 0.2231, 0.2552, 0.474], ["Bi", "4a", 0.3564, 0.2501, 0.4682], ["Ti", "4a", 0.161, 0.2487, 0.9239], ["Ti", "4a", 0.2917, 0.2468, 0.9266], ["Ti", "4a", 0.4182, 0.2478, 0.921], ["O", "4a", 0.0394, 0.4969, 0.2196], ["O", "4a", 0.0395, 0.0021, 0.7149], ["O", "4a", 0.1088, 0.2155, 0.9177], ["O", "4a", 0.1687, 0.4665, 0.6263], ["O", "4a", 0.1787, 0.0148, 0.1738], ["O", "4a", 0.234, 0.3142, 0.879], ["O", "4a", 0.2844, 0.0405, 0.6053], ["O", "4a", 0.3014, 0.4702, 0.1718], ["O", "4a", 0.3503, 0.1766, 0.8757], ["O", "4a", 0.4014, 0.4706, 0.1771], ["O", "4a", 0.4148, 0.0499, 0.6033], ["O", "4a", 0.471, 0.301, 0.9094]], "relaxed_in": "r²SCAN", "starting_structure": "a calculated one from the Materials Project"}, "ground_state": {"method": "r²SCAN", "program": "dft", "energy_above_hull_meV_per_atom": 0, "magnetic_order": "none"}, "notes_on_the_results": {"notes": ["By Löwdin's projections, Bi1's p orbital along the axis of Vzz holds 0.60 electrons, and the two across it 0.50 each on average; Bi2's p orbital along the axis of Vzz holds 0.61 electrons, and the two across it 0.51 each on average; Bi3's p orbital along the axis of Vzz holds 0.57 electrons, and the two across it 0.51 each on average. These counts move charge from anions to cations, so they compare only between sites with like neighbours, and to about 0.03 electron. In our tests an imbalance of under 0.2 electron followed the gradient poorly.", "Where the asymmetry is near 1, Vzz's sign and axis say little.", "The remaining notes are on the crystal's structure and ground state.", "The ground state's band edges weren't searched for again with spin–orbit coupling, so its gap with that may be too wide.", "Without spin–orbit coupling, a wide gap in r²SCAN of an oxide of Bi is typically within about 10% of the measured edge of absorption."]}, "run_times": {"this_property": ["r²SCAN single point with electric field gradients (38 atoms, 100 k-points, 800 eV cutoff): 67 s on 16 vCPUs (AMD EPYC).", "r²SCAN single point (38 atoms, 100 k-points): 43 s on 16 vCPUs (AMD EPYC).", "Together these used 29 vCPU-minutes."]}}